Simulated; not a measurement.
{"formula": "ScHf4N5", "space_group": "R-3m", "property": "surface energy and work function", "of": {"face": "(1 0 -1 1)", "terminations": ["N, with N at 0.55 Å, Hf at 0.83 Å, Hf at 1.38 Å, N at 1.66 Å and Sc at 1.93 Å beneath it as cut", "N, with Hf at 0.83 Å, Hf at 1.38 Å, N at 1.66 Å and Sc at 1.93 Å beneath it as cut"]}, "method": {"name": "r²SCAN on a slab", "program": "dft", "known_error": "In our r²SCAN tests, work functions were 0.2 eV too low on average and up to 0.7 (37 faces of 16 crystals), and five elements' mean surface energies within 21% of measurement; compounds' are untested."}, "notes": ["The surface stress is rough: in our test on one face of a metal, it went from 0.8 to 1.9 N/m with the mesh and the thickness.", "The cut isn't flat, but goes round some atoms.", "The cut breaks 31.1 Hf–Hf (3.20 to 3.21 Å), 21.5 Hf–N (2.24 to 2.26 Å), 9.6 Sc–N (2.27 Å), 4.8 Sc–Hf (3.19 Å) and 4.8 Sc–Sc (3.20 Å) bonds per nm², for the two new faces together.", "The slab's two sides differ, so its energy and stress are their means, and any pair of numbers is in the order of the terminations.", "The slab is bare and stoichiometric. A learned potential (PET-OMat) chose its cut and starting positions, from which r²SCAN relaxed it, with its middle held. A reconstruction may have been missed, and no other thickness was tried.", "The values leave out spin–orbit coupling.", "The remaining notes are on the crystal's structure and ground state.", "Another structure of this formula, one from Alexandria in space group I4/m, lies 11 meV per atom below the crystal."], "structure": {"cell": {"a": 3.196, "c": 39.115}, "sites": [["Sc", "3a", 0, 0, 0], ["Hf", "6c", 0, 0, 0.2002], ["Hf", "6c", 0, 0, 0.3997], ["N", "3b", 0, 0, 0.5], ["N", "6c", 0, 0, 0.0998], ["N", "6c", 0, 0, 0.2995]], "relaxed_in": "r²SCAN", "starting_structure": "a calculated one, made by putting other elements into a structure from the Materials Project or the Crystallography Open Database and relaxing it with the learned potential PET-OMat", "slab": {"atoms": 40, "thickness_A": 11.0, "surface_cell": {"a": 3.2, "b": 13.17, "gamma": 97.0}}}, "values": {"mean_surface_energy_J_per_m2": 2.51, "work_function_eV": [3.71, 3.79], "mean_tensile_surface_stress_averaged_over_directions_N_per_m": 0.3, "outer_atoms_move_out_from_slab_middle_A": [{"N": -0.31}, {"N": -0.32}]}, "ground_state": {"method": "r²SCAN", "program": "dft", "energy_above_hull_meV_per_atom": 22, "magnetic_order": "none"}, "notes_on_the_results": {"notes": ["Another cut of this face gives 2.54 J/m²."]}, "run_times": {"this_property": ["The learned potential PET-OMat, first guess at the structure, which DFT may not use (10 atoms): 10 s on 4 vCPUs (AMD EPYC).", "The learned potential PET-OMat, screening and relaxations of candidate slabs, 3 runs (at most 112 atoms): from 19 s (1 face) to 3.6 min (14 faces) on 16 vCPUs (AMD EPYC), summing to 4.7 min.", "r²SCAN relaxation in a fixed cell (50 atoms, 36 k-points, cell with vacuum, 7 steps): 5 s on one H100 GPU.", "r²SCAN single point (50 atoms, 68 k-points, cell with vacuum): 5 s on one H100 GPU.", "r²SCAN single point (10 atoms, 1,972 k-points): 69 s on 16 vCPUs (AMD EPYC).", "r²SCAN relaxation in a fixed cell, 4 runs (cell with vacuum): from 11 s (10 atoms, 144 k-points, 6 steps) to 2.9 min (80 atoms, 18 k-points, 7 steps) on 16 vCPUs (AMD EPYC), summing to 5.4 min.", "r²SCAN single point (10 atoms, 289 k-points, cell with vacuum): 24 s on 4 vCPUs (Intel Xeon).", "r²SCAN single point, 7 runs: from 15 s (10 atoms, 1,445 k-points) to 2.5 min (80 atoms, 45 k-points, cell with vacuum) on 16 vCPUs (AMD EPYC), summing to 8.0 min.", "Together these used 5.2 vCPU-hours and 10 s of an H100.", "These runs were for 5 cuts of its faces together."]}}